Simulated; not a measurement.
{"formula": "K5La4Si4O16F", "space_group": "I-4", "property": "effective masses", "method": {"name": "r²SCAN without spin–orbit coupling or phonons, as the bare bands' conductivity masses, averaged over each edge's carriers at 300 K", "program": "The DFT code and BoltzTraP2 26.3.1"}, "notes": ["A carrier's mass is the harmonic mean over directions.", "The distance to the next band is the least at one k-point, among the states within 0.1 eV of the edge.", "A density-of-states mass gives the effective density of states at 300 K, and can lie under the conductivity mass where a band isn't parabolic.", "Values are capped at 50 mₑ. A heavier mass is only rough, and the interpolation's noise can make it far too light.", "Coordinates of k are in the reciprocal axes of the conventional cell.", "The remaining notes are on the crystal's structure and ground state.", "The gap in r²SCAN is typically 20 to 30% too narrow, by our tests."], "caution": "Some of these results are doubtful; see the notes after them.", "structure": {"cell": {"a": 12.515, "c": 5.537}, "sites": [["K", "2a", 0, 0, 0], ["K", "8g", 0.0928, 0.3971, 0.4996], ["La", "8g", 0.1179, 0.8147, 0.5141], ["Si", "8g", 0.1035, 0.2456, 0.0078], ["O", "8g", 0.0364, 0.2062, 0.245], ["O", "8g", 0.0494, 0.199, 0.7608], ["O", "8g", 0.1149, 0.3758, 0.9963], ["O", "8g", 0.1995, 0.7752, 0.9549], ["F", "2b", 0, 0, 0.5]], "relaxed_in": "r²SCAN", "starting_structure": "a calculated one from the Materials Project"}, "values": {"electron_mass_mₑ": "over 50", "electron_masses_by_direction_mₑ": {"in the ab plane": "over 50", "along c": 32}, "electron_density_of_states_mass_mₑ": 24, "effective_density_of_conduction_states_at_300_K_per_cm3": 3e+21, "conduction_bottom_at": "zone-boundary point k = (1, 0, 0)", "distance_to_the_next_conduction_band_eV": 0.03, "hole_mass_mₑ": 11, "hole_masses_by_direction_mₑ": {"in the ab plane": 20, "along c": 5.7}, "hole_density_of_states_mass_mₑ": 14, "effective_density_of_valence_states_at_300_K_per_cm3": 1.3e+21, "valence_top_at": "Γ", "distance_to_the_next_valence_band_eV": 0.0}, "ground_state": {"method": "r²SCAN", "program": "dft", "energy_above_hull_meV_per_atom": 0, "magnetic_order": "none"}, "notes_on_the_results": {"notes": ["The conduction band comes within 0.02 eV of its bottom at Γ too.", "Electrons, whose edge lies at the zone-boundary point k = (1, 0, 0): 1100 mₑ in the ab plane and 31.9 along c, with a harmonic mean of 91. Their band comes within 0.02 eV of that edge at Γ, where the gap counts as direct. Their density-of-states mass, with all bands and valleys, is 24.4 mₑ. At the edge's own wavevector, the next band lies 0.06 eV higher. Among the states within 0.1 eV of the edge, that vertical distance falls to about 0.03 eV."], "on_the_method": {"known_error": "We have no test on bands as narrow as its electrons' and holes', whose masses depend strongly on the functional, and whose real carriers often hop as small polarons."}}, "run_times": {"this_property": ["r²SCAN single point with band energies, 5 runs (30 atoms, 24 k-points): from 18 s (bands at 28 k-points) to 1.9 min (bands at 320 k-points) on 16 vCPUs (AMD EPYC), summing to 4.9 min.", "BoltzTraP2, band interpolation and Boltzmann transport (30 atoms, 39 bands, 193 irreducible k-points): 10 s on 4 vCPUs (AMD EPYC).", "Together these used 80 vCPU-minutes."]}}